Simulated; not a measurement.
{"formula": "C7H6ClFN2S", "space_group": "P-1", "property": "Bader charges", "method": {"name": "r²SCAN+rVV10, with Bader's analysis of the density", "program": "our DFT code", "known_error": "In our tests on over 100 crystals, our DFT code's and VASP's mean charges of an element differed by 0.01 e in the median, and by about 0.3 e at most, in perchlorates, where our DFT code's match a calculation with all the electrons."}, "notes": ["Sites are numbered by element in the order of the structure's list, and are given only where an element's atoms differ by 0.05 e or more.", "A Bader charge is not an oxidation state: in a salt it's usually smaller, and in an alloy it also counts how the atoms share the space.", "Our own script averages the atoms' charges, and gives any maximum of the density on a bond between two like atoms of a non-metal or metalloid to those atoms.", "The remaining notes are on the crystal's structure and ground state.", "In a crystal of molecules, the gap in r²SCAN+rVV10 was typically 35 to 45% narrower than by G₀W₀ in our tests."], "structure": {"cell": {"a": 5.339, "b": 8.38, "c": 9.471, "alpha": 104.18, "beta": 95.66, "gamma": 93.76}, "sites": [["C", "2i", 0.074, 0.446, 0.2493], ["C", "2i", 0.0883, 0.7877, 0.0131], ["C", "2i", 0.134, 0.3141, 0.0023], ["C", "2i", 0.1454, 0.6587, 0.7636], ["C", "2i", 0.2142, 0.4323, 0.1317], ["C", "2i", 0.229, 0.7741, 0.8959], ["C", "2i", 0.3731, 0.7691, 0.5905], ["H", "2i", 0.1367, 0.5373, 0.3513], ["H", "2i", 0.1212, 0.9217, 0.6865], ["H", "2i", 0.3285, 1.0094, 0.5896], ["H", "2i", 0.348, 0.5287, 0.6005], ["H", "2i", 0.3855, 0.5127, 0.1401], ["H", "2i", 0.4039, 0.8519, 0.9078], ["N", "2i", 0.2694, 0.9109, 0.6273], ["N", "2i", 0.2913, 0.6433, 0.6451], ["S", "2i", 0.3967, 0.2553, 0.5232], ["Cl", "2i", 0.1965, 0.9245, 0.1794], ["F", "2i", 0.2703, 0.2985, 0.8887]], "relaxed_in": "r²SCAN+rVV10", "starting_structure": "a measured one from the Crystallography Open Database"}, "values": {"mean_charges_e": {"C": 0.28, "H": 0.28, "N": -1.32, "S": -0.14, "Cl": -0.22, "F": -0.69}, "charges_of_unlike_sites_e": {"C1": 0.01, "C2": 0.09, "C3": 0.53, "C4": 0.4, "C5": 0.02, "C6": 0.02, "C7": 0.91, "H1": 0.09, "H2": 0.45, "H3": 0.49, "H4": 0.48, "H5": 0.11, "H6": 0.09}, "mean_basin_volumes_Å3": {"C": 9.5, "H": 4.6, "N": 14.9, "S": 31.7, "Cl": 29.6, "F": 16.2}}, "ground_state": {"method": "r²SCAN+rVV10", "program": "our DFT code", "energy_above_hull_meV_per_atom": 280, "magnetic_order": "none"}, "run_times": {"this_property": ["Our DFT code, r²SCAN+rVV10 single point with Bader charges (36 atoms, 108 k-points): 19 s on 16 vCPUs (AMD EPYC)."]}}